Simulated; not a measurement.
{"formula": "ScTe5", "space_group": "Cm", "property": "plasma frequency and Fermi velocity", "method": {"name": "r²SCAN+rVV10", "program": "The DFT code and BoltzTraP2 26.3.1", "known_error": "In our tests on 28 metals, its plasma frequencies missed the measured ones by 13% in the median and were mostly too high, most of all in the magnets Fe and FeSn, at 1.7 and 2.6 times the measured."}, "notes": ["BoltzTraP2 interpolated the bands from 913 irreducible k-points. The sums over the Fermi surface are at 300 K, without spin–orbit coupling. The plasma frequency is Drude's, unscreened. All electrons are taken to have one mean free path λ, which isn't calculated. Correlations that make electrons heavier are left out."], "values": {"plasma_frequency_eV": 3.01, "rms_fermi_velocity_1e5_m_per_s": 6.81, "resistivity_times_mean_free_path_1e-16_ohm_m2": 37.7, "lowest_plasma_frequency_eV": 1.17, "highest_plasma_frequency_eV": 4.11, "resistivity_times_mean_free_path_along_best_axis_1e-16_ohm_m2": 19.5, "resistivity_times_mean_free_path_along_worst_axis_1e-16_ohm_m2": 226}, "structure": {"cell": {"a": 11.163, "b": 3.827, "c": 8.645, "beta": 100.34}, "sites": [["Sc", "2a", 0, 0, 0], ["Te", "2a", 0.1186, 0, 0.7077], ["Te", "2a", 0.3823, 0, 0.7503], ["Te", "2a", 0.4609, 0, 0.26], ["Te", "2a", 0.7055, 0, 0.3718], ["Te", "2a", 0.7103, 0, 0.0461]], "relaxed_in": "r²SCAN+rVV10", "starting_structure": "a calculated one from the Alexandria database"}, "ground_state": {"method": "r²SCAN+rVV10", "program": "dft", "energy_above_hull_meV_per_atom": 100, "magnetic_order": "none"}, "notes_on_the_results": {"notes": ["The plasma frequency is 4.11 eV along b, 2.99 along a and 1.17 normal to the ab plane, with a root mean square of 3.01. On their own k-mesh, these sums have 0.23 states per eV and atom at the Fermi level.", "The resistivity times λ is 19.5 × 10⁻¹⁶ Ω m² along b, 42.2 along a and 226 normal to the ab plane, with a harmonic mean of 37.7.", "The remaining notes are on the crystal's structure and ground state.", "Another structure of this formula, one from Alexandria in space group Cmcm, lies 40 meV per atom below the crystal."]}, "run_times": {"this_property": ["r²SCAN+rVV10 single point with band energies, 5 runs (6 atoms, 240 k-points): from 11 s (bands at 132 k-points) to 29 s (bands at 913 k-points) on 16 vCPUs (AMD EPYC), summing to 1.8 min.", "BoltzTraP2, band interpolation and Boltzmann transport, 3 runs (6 atoms, 4 bands): from 3 s (132 irreducible k-points) to 6 s (913 irreducible k-points) on 4 vCPUs, summing to 12 s.", "Together these used 29 vCPU-minutes."]}}